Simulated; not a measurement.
{"film": "amorphous In–Ga oxide (In:Ga = 1:5)", "defect": "none", "method": "Plane-wave PAW DFT in VASP 6.6.1, with the potentials In_d, Ga_d_GW, Zn, O and H, at 450 eV, in a periodic amorphous cell of about 72 metal atoms, made self-consistent at the one k-point (¼, ¼, ¼). Each run begins with a rough one in PBEsol, which in a charged cell gives a BRMIX warning, as it starts from neutral atoms. Every run is a single point at a structure that r²SCAN relaxed in our DFT code, in a cell that a learned potential had quenched. The O K edge is the absorption of X-rays by one O's 1s electron, in the dipole approximation, as the mean of three polarisations. The cell is made self-consistent, without spin, with a whole 1s electron or half of one taken from that O and from the cell, in the meta-GGA r²SCAN or LAK. With that density held, the empty levels are found at four special k-points. A line's energy is its level, plus the cost in total energy of the whole hole in the same functional, plus one constant for each method, which puts crystalline ZnO's highest peak at 537.6 eV, the median of seven published spectra, which span 1.1 eV. Lines are Gaussians, 1 eV wide at half height, and there are no vibrations or excitations of a second electron. Everything is for 528 to 548 eV. The edge is where the cross-section first reaches 0.25 Mb, the mean energy is weighted by it, and a peak is a maximum that stands out by 3% of the highest. An initial-state shift is the depth of r²SCAN's 1s level with no hole, less the mean in the perfect cell. The O were drawn at random. In, Ga and Zn count as bonded to O within 2.65, 2.35 and 2.5 Å, and to H within 2.45, 2.2 and 2.25, and H to O within 1.3.", "film's_making": "The film is modelled by 8 cubic, periodic and stoichiometric cells of 180 atoms, with no surface and no hydrogen of their own. A learned potential cooled each from a melt, at 10 K/ps from 1,900 to 700 K, at no pressure. r²SCAN relaxed the cells to zero pressure, though a cube keeps a shear stress of about 1 GPa, and aged them: it put a vacancy (neutral, and +2) or a proton at each O, or a hydride beside each metal atom, relaxed, undid that and relaxed again, and kept any form that was over 0.04 eV lower with no O–O or metal–metal bond. A wider search can still find lower ones. A sputtered or ALD film isn't made so, and its structure may differ.", "known_errors": "At three sites in r²SCAN with a whole hole, a 3×3×3 mesh in place of the four k-points changed the cross-section by 1% on average, and moved the edge and peaks by at most 0.1 eV, though a faint peak can come or go. No larger cell was tried, and no second code has repeated a spectrum.", "lab_check": "Six measured peaks of crystalline β-Ga₂O₃, In₂O₃ and Mg(OH)₂ were compared with our nearest ones. On the scale that we had fixed beforehand, from the highest peaks of ZnO and MgO, r²SCAN's with a whole hole were 1.0 eV off on average, or 30% of the peaks' spacing, which misses our bar of 15%. That matched different peaks of MgO, so after seeing the spectra we set the scale here on ZnO alone. On it the miss is 0.5 eV (15%) with a whole hole in either functional, which is no fresh test. Half a hole does as well on the oxides, but gives no separate first peak in the hydroxide. The heights weren't checked, and we found no measured spectrum of a film like these or of a defect.", "series": "O K edges: perfect cells of amorphous In–Ga oxide (In:Ga = 1:5)", "cell": {"name": "cell 6", "atoms": "In12 Ga60 O108", "side_Å": 13.13, "film's_density_g/cm³": 5.5}, "atoms": [{"O": "atom 132", "neighbours_(and_how_many_O_each_metal_has)": "Ga at 1.83 Å (4 O), Ga at 1.86 Å (4 O), In at 2.07 Å (5 O)", "initial-state_shift_in_r²SCAN_eV": -0.09, "cross-section_in_Mb_at_every_0.5_eV_from_528_eV": {"r²SCAN, whole hole": "0.00 0.00 0.00 0.00 0.00 0.00 0.01 0.03 0.08 0.17 0.34 0.57 0.83 1.06 1.11 1.00 0.95 0.89 0.89 0.96 0.92 0.80 0.66 0.60 0.65 0.66 0.55 0.46 0.42 0.39 0.34 0.34 0.40 0.39 0.34 0.31 0.30 0.29 0.28 0.28 0.30"}, "peaks_in_eV_(and_Mb)": {"r²SCAN, whole hole": "534.8 (1.12), 537.6 (0.96), 540.3 (0.67), 544.2 (0.40)", "r²SCAN, half a hole": "535.9 (1.04), 537.6 (1.26), 540.1 (0.92), 543.9 (0.49)", "LAK, whole hole": "534.8 (1.12), 540.3 (0.63), 544.1 (0.39)"}, "edge_eV": {"r²SCAN, whole hole": 532.77, "r²SCAN, half a hole": 532.74, "LAK, whole hole": 532.76}, "mean_energy_eV": {"r²SCAN, whole hole": 538.71, "r²SCAN, half a hole": 539.19, "LAK, whole hole": 538.68}}, {"O": "atom 179", "neighbours_(and_how_many_O_each_metal_has)": "Ga at 1.83 Å (4 O), Ga at 1.86 Å (4 O), In at 2.15 Å (6 O)", "initial-state_shift_in_r²SCAN_eV": 0.16, "cross-section_in_Mb_at_every_0.5_eV_from_528_eV": {"r²SCAN, whole hole": "0.00 0.00 0.00 0.00 0.00 0.00 0.00 0.01 0.04 0.13 0.37 0.73 1.04 1.24 1.18 0.89 0.77 0.79 0.84 0.83 0.81 0.81 0.71 0.58 0.57 0.63 0.61 0.46 0.37 0.36 0.34 0.33 0.35 0.34 0.32 0.29 0.27 0.32 0.41 0.45 0.42"}, "peaks_in_eV_(and_Mb)": {"r²SCAN, whole hole": "534.7 (1.26), 537.1 (0.84), 540.7 (0.64)", "r²SCAN, half a hole": "535.0 (1.17), 538.5 (1.05), 540.5 (0.87)", "LAK, whole hole": "534.6 (1.30), 537.1 (0.83), 540.6 (0.61), 547.3 (0.43)"}, "edge_eV": {"r²SCAN, whole hole": 532.79, "r²SCAN, half a hole": 532.79, "LAK, whole hole": 532.75}, "mean_energy_eV": {"r²SCAN, whole hole": 538.78, "r²SCAN, half a hole": 539.2, "LAK, whole hole": 538.73}}, {"O": "atom 74", "neighbours_(and_how_many_O_each_metal_has)": "Ga at 1.87 Å (5 O), Ga at 1.94 Å (5 O), In at 2.08 Å (5 O)", "initial-state_shift_in_r²SCAN_eV": -0.44, "cross-section_in_Mb_at_every_0.5_eV_from_528_eV": {"r²SCAN, whole hole": "0.00 0.00 0.00 0.00 0.00 0.01 0.04 0.13 0.32 0.49 0.63 0.78 0.78 0.73 0.73 0.73 0.75 0.75 0.76 0.70 0.64 0.68 0.72 0.71 0.66 0.66 0.71 0.67 0.56 0.51 0.50 0.47 0.39 0.33 0.33 0.35 0.34 0.35 0.39 0.42 0.41"}, "peaks_in_eV_(and_Mb)": {"r²SCAN, whole hole": "533.7 (0.80), 536.9 (0.76), 539.1 (0.72), 541.1 (0.71)", "r²SCAN, half a hole": "533.5 (0.72), 536.9 (0.89), 538.9 (0.79), 541.0 (0.97)", "LAK, whole hole": "533.7 (0.79), 536.9 (0.74), 539.1 (0.69), 541.2 (0.70)"}, "edge_eV": {"r²SCAN, whole hole": 531.84, "r²SCAN, half a hole": 531.72, "LAK, whole hole": 531.82}, "mean_energy_eV": {"r²SCAN, whole hole": 538.95, "r²SCAN, half a hole": 539.28, "LAK, whole hole": 538.95}}, {"O": "atom 119", "neighbours_(and_how_many_O_each_metal_has)": "Ga at 1.89 Å (4 O), Ga at 1.93 Å (5 O), In at 2.25 Å (6 O), Ga at 2.26 Å (5 O)", "initial-state_shift_in_r²SCAN_eV": 0.59, "cross-section_in_Mb_at_every_0.5_eV_from_528_eV": {"r²SCAN, whole hole": "0.00 0.00 0.00 0.00 0.00 0.00 0.00 0.00 0.03 0.13 0.38 0.77 1.24 1.36 1.17 1.02 0.95 0.84 0.71 0.71 0.74 0.71 0.66 0.70 0.75 0.72 0.64 0.57 0.49 0.43 0.40 0.36 0.32 0.31 0.30 0.28 0.27 0.28 0.30 0.29 0.25"}, "peaks_in_eV_(and_Mb)": {"r²SCAN, whole hole": "534.3 (1.38), 538.0 (0.74), 540.1 (0.76)", "r²SCAN, half a hole": "536.0 (1.17), 540.1 (0.91)", "LAK, whole hole": "534.4 (1.31), 537.8 (0.71), 540.1 (0.72)"}, "edge_eV": {"r²SCAN, whole hole": 532.77, "r²SCAN, half a hole": 532.75, "LAK, whole hole": 532.74}, "mean_energy_eV": {"r²SCAN, whole hole": 538.55, "r²SCAN, half a hole": 538.97, "LAK, whole hole": 538.55}}, {"O": "atom 102", "neighbours_(and_how_many_O_each_metal_has)": "Ga at 1.84 Å (4 O), Ga at 1.86 Å (4 O), In at 2.15 Å (5 O)", "initial-state_shift_in_r²SCAN_eV": 0.23, "cross-section_in_Mb_at_every_0.5_eV_from_528_eV": {"r²SCAN, whole hole": "0.00 0.00 0.00 0.00 0.00 0.00 0.00 0.01 0.04 0.13 0.38 0.79 1.10 1.11 0.98 0.98 1.05 1.03 0.90 0.79 0.78 0.73 0.63 0.61 0.65 0.64 0.57 0.50 0.44 0.41 0.38 0.35 0.34 0.32 0.28 0.25 0.23 0.23 0.23 0.23 0.24"}, "peaks_in_eV_(and_Mb)": {"r²SCAN, whole hole": "534.2 (1.14), 536.1 (1.05), 540.2 (0.66)", "r²SCAN, half a hole": "536.1 (1.17), 537.9 (1.10)", "LAK, whole hole": "534.2 (1.12), 536.0 (1.05)"}, "edge_eV": {"r²SCAN, whole hole": 532.78, "r²SCAN, half a hole": 532.78, "LAK, whole hole": 532.71}, "mean_energy_eV": {"r²SCAN, whole hole": 538.44, "r²SCAN, half a hole": 538.94, "LAK, whole hole": 538.38}}, {"O": "atom 101", "neighbours_(and_how_many_O_each_metal_has)": "Ga at 1.85 Å (4 O), Ga at 1.86 Å (4 O), In at 2.18 Å (6 O)", "initial-state_shift_in_r²SCAN_eV": -0.31, "cross-section_in_Mb_at_every_0.5_eV_from_528_eV": {"r²SCAN, whole hole": "0.00 0.00 0.00 0.00 0.00 0.00 0.02 0.07 0.18 0.29 0.45 0.81 1.11 1.10 0.97 0.91 0.92 0.99 0.94 0.82 0.76 0.71 0.64 0.59 0.54 0.48 0.41 0.38 0.39 0.38 0.34 0.32 0.33 0.35 0.35 0.32 0.32 0.33 0.35 0.35 0.34"}, "peaks_in_eV_(and_Mb)": {"r²SCAN, whole hole": "534.2 (1.14), 536.6 (0.99), 544.7 (0.36)", "r²SCAN, half a hole": "536.5 (1.09), 544.3 (0.44)", "LAK, whole hole": "534.1 (1.11), 536.5 (0.97), 544.7 (0.35)"}, "edge_eV": {"r²SCAN, whole hole": 532.3, "r²SCAN, half a hole": 532.55, "LAK, whole hole": 532.32}, "mean_energy_eV": {"r²SCAN, whole hole": 538.49, "r²SCAN, half a hole": 538.91, "LAK, whole hole": 538.47}}, {"O": "atom 80", "neighbours_(and_how_many_O_each_metal_has)": "Ga at 1.86 Å (4 O), Ga at 1.90 Å (5 O), Ga at 1.90 Å (5 O)", "initial-state_shift_in_r²SCAN_eV": -0.08, "cross-section_in_Mb_at_every_0.5_eV_from_528_eV": {"r²SCAN, whole hole": "0.00 0.00 0.00 0.00 0.00 0.00 0.00 0.01 0.03 0.09 0.20 0.37 0.61 0.89 0.99 0.92 1.02 1.28 1.39 1.30 1.05 0.82 0.73 0.70 0.66 0.58 0.48 0.40 0.37 0.33 0.30 0.30 0.29 0.31 0.34 0.35 0.36 0.36 0.35 0.34 0.36"}, "peaks_in_eV_(and_Mb)": {"r²SCAN, whole hole": "534.9 (0.99), 537.0 (1.39)", "r²SCAN, half a hole": "537.5 (1.68)", "LAK, whole hole": "536.7 (1.34)"}, "edge_eV": {"r²SCAN, whole hole": 533.17, "r²SCAN, half a hole": 533.47, "LAK, whole hole": 533.16}, "mean_energy_eV": {"r²SCAN, whole hole": 538.9, "r²SCAN, half a hole": 539.44, "LAK, whole hole": 538.89}}, {"O": "atom 135", "neighbours_(and_how_many_O_each_metal_has)": "Ga at 1.86 Å (5 O), Ga at 1.89 Å (5 O), Ga at 1.91 Å (4 O)", "initial-state_shift_in_r²SCAN_eV": 0.4, "cross-section_in_Mb_at_every_0.5_eV_from_528_eV": {"r²SCAN, whole hole": "0.00 0.00 0.00 0.00 0.00 0.00 0.00 0.01 0.03 0.09 0.28 0.67 1.09 1.40 1.51 1.26 0.89 0.70 0.65 0.64 0.61 0.54 0.53 0.61 0.68 0.62 0.55 0.50 0.44 0.38 0.36 0.35 0.34 0.39 0.43 0.42 0.37 0.33 0.33 0.33 0.32"}, "peaks_in_eV_(and_Mb)": {"r²SCAN, whole hole": "534.9 (1.51), 539.9 (0.68), 545.2 (0.44)", "r²SCAN, half a hole": "535.3 (1.50), 540.0 (0.80), 544.8 (0.51)", "LAK, whole hole": "534.9 (1.51), 540.0 (0.65), 545.2 (0.43)"}, "edge_eV": {"r²SCAN, whole hole": 532.94, "r²SCAN, half a hole": 533.01, "LAK, whole hole": 532.89}, "mean_energy_eV": {"r²SCAN, whole hole": 538.74, "r²SCAN, half a hole": 539.16, "LAK, whole hole": 538.69}}], "mean_spectrum_of_those_atoms": {"cross-section_in_Mb_at_every_0.5_eV_from_528_eV": {"r²SCAN, whole hole": "0.00 0.00 0.00 0.00 0.00 0.00 0.01 0.03 0.09 0.19 0.38 0.69 0.97 1.11 1.08 0.96 0.91 0.91 0.89 0.84 0.79 0.72 0.66 0.64 0.65 0.62 0.56 0.49 0.43 0.40 0.37 0.35 0.34 0.34 0.34 0.32 0.31 0.31 0.33 0.34 0.33", "r²SCAN, half a hole": "0.00 0.00 0.00 0.00 0.00 0.01 0.02 0.06 0.11 0.20 0.33 0.50 0.69 0.88 0.99 1.02 1.02 1.02 1.05 1.08 1.03 0.93 0.84 0.83 0.84 0.82 0.76 0.68 0.60 0.54 0.48 0.45 0.44 0.42 0.40 0.38 0.37 0.38 0.38 0.37 0.37", "LAK, whole hole": "0.00 0.00 0.00 0.00 0.00 0.00 0.01 0.04 0.10 0.20 0.39 0.70 0.97 1.09 1.07 0.97 0.91 0.88 0.85 0.80 0.72 0.67 0.62 0.60 0.61 0.59 0.54 0.48 0.43 0.39 0.36 0.35 0.34 0.34 0.33 0.32 0.31 0.31 0.33 0.33 0.32"}, "peaks_in_eV_(and_Mb)": {"r²SCAN, whole hole": "534.6 (1.12)", "r²SCAN, half a hole": "537.5 (1.08)", "LAK, whole hole": "534.6 (1.10)"}, "edge_eV": {"r²SCAN, whole hole": 532.7, "r²SCAN, half a hole": 532.72, "LAK, whole hole": 532.67}, "mean_energy_eV": {"r²SCAN, whole hole": 538.7, "r²SCAN, half a hole": 539.14, "LAK, whole hole": 538.67}}, "run_times": ["r²SCAN ground state, with core levels and field gradients, in VASP (180 atoms): 748 s on 16 vCPUs (Intel Xeon).", "r²SCAN single point with a core hole, and its absorption at that density, in VASP, 8 runs (180 atoms): 1,827 to 3,417 s each on 16 vCPUs (AMD EPYC, Intel Xeon).", "r²SCAN single point with half a core hole, and its absorption at that density, in VASP, 8 runs (180 atoms): 1,671 to 2,899 s each on 16 vCPUs (AMD EPYC, Intel Xeon).", "LAK single point with a core hole, and its absorption at that density, in VASP, 8 runs (180 atoms): 1,831 to 3,619 s each on 16 vCPUs (AMD EPYC, Intel Xeon).", "LAK ground state, with core levels and field gradients, in VASP (180 atoms): 712 s on 16 vCPUs (Intel Xeon)."]}